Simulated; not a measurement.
{"formula": "BaAg6Se4", "space_group": "P-6m2", "property": "orbital make-up of the electronic states", "method": {"name": "r²SCAN, with Löwdin's projections of the states", "program": "our DFT code", "known_error": "In our tests on 61 crystals, our DFT code and VASP agreed within 0.05 eV on a centre and 1 point on a share nine times in ten, but another choice of orbitals often changes a share by 10 to 60% of itself, and typically moves a centre by 0.1 eV, or by 0.3 for an early metal's d and 0.7 for a metal's p."}, "notes": ["Our DFT code projects the states on free atoms' orbitals, made orthogonal by Löwdin's method, and our own script averages over energy, so counts and shares are approximate.", "A shell's centre is the mean energy of the middle 80% of its filled states, over all its element's atoms, and its marks are the means around their 10% and 90% points. Its count includes its share of the bonds, so a formally empty shell has one too.", "Energies are from the Fermi level, and states are counted down to −12 eV, or −17 for Ba 5p and Se 4p. A shell may have gaps between its marks, so its centre is a mean and needn't be a level. Weight in a distant band can pull a mark far out, and the centre too.", "Densities of states are of both spins, and are converged to about 5%, except beside narrow peaks and in dips. Those at the Fermi level are averaged over about 0.1 eV, so beside a steep edge they take in its tail.", "The rest of the states lies in shells that aren't named, such as most elements' outer s, or in no orbital, as between the atoms. Most metals' empty p shells aren't projected on, so their neighbours' counts and shares take in part of that weight.", "The empty d shell of Ba is projected on for the shares, and not for the counts.", "The d shell of Ba is wide enough to take in part of the neighbours' states, so its weight at the Fermi level can be too high.", "These states are calculated without spin–orbit coupling, which would split Ba 5p and Se 4p.", "The remaining notes are on the crystal's structure and ground state.", "r²SCAN puts Cu's and Ag's filled d levels too high, so such a compound's gap is typically 0.6 to 1.1 eV too narrow, and can close."], "caution": "The crystal's structure or ground state is in some doubt; see the notes after the results.", "values": {"filled_shells": {"Ag 4d": {"electrons_per_atom": 9.9, "centre_eV": -3.87, "lower_mark_eV": -4.9, "upper_mark_eV": -2.5}, "Ba 5p": {"electrons_per_atom": 6.0, "centre_eV": -13.01, "lower_mark_eV": -13.7, "upper_mark_eV": -12.2}, "Se 4p": {"electrons_per_atom": 5.0, "centre_eV": -2.74, "lower_mark_eV": -5.3, "upper_mark_eV": -0.5}}, "states_at_the_fermi_level_per_eV_per_atom": 0.019, "mean_states_per_eV_per_atom_in_ranges_from_the_fermi_level": {"−1.5 to 0 eV": 0.58, "−0.3 to 0 eV": 0.37, "0 to 0.3 eV": 0.008, "0 to 1.5 eV": 0.045}, "shares_at_the_fermi_level_percent": {"Se 4p": 67, "Ag 4d": 25, "Ba 5d": 1, "the rest": 6}, "states_at_the_fermi_level_per_eV_per_atom_of_its_element": {"Ag 4d": 0.009, "Ba 5d": 0.003, "Se 4p": 0.036}}, "structure": {"cell": {"a": 8.148, "c": 4.26}, "sites": [["Ag", "3j", 0.5459, 0.4541, 0], ["Ag", "3k", 0.2064, 0.7936, 0.5], ["Ba", "1a", 0, 0, 0], ["Se", "1c", "1/3", "2/3", 0], ["Se", "3k", 0.8221, 0.1779, 0.5]], "relaxed_in": "r²SCAN", "starting_structure": "a calculated one from the Alexandria database"}, "ground_state": {"method": "r²SCAN", "program": "our DFT code", "energy_above_hull_meV_per_atom": 70, "magnetic_order": "none"}, "notes_on_the_results": {"notes": ["Within 1.5 eV of the Fermi level the density of states, per eV and atom and averaged over about 0.1 eV, is highest (0.73) at −0.65 eV. It stays above half of that from −2.53 to −0.18 eV, which reaches beyond those 1.5 eV. Within 1.5 eV of the Fermi level it is lowest (0.007) at +0.15 eV.", "The remaining notes are on the crystal's structure and ground state.", "Another structure of this formula, one from Alexandria in space group I4/mmm, lies 28 meV per atom below the crystal."]}, "run_times": {"this_property": ["Our DFT code, r²SCAN single point with density of states, 2 runs (11 atoms, 200 k-points, 1,600-point k-mesh for the density of states): 49 to 50 s each on 16 vCPUs (Intel Xeon).", "Of these, the runs added for the analysis of the shells (methods run: r²SCAN) used 13 vCPU-minutes.", "Of these, the runs added for the analysis of the Fermi level (methods run: r²SCAN) used 13 vCPU-minutes.", "A calculation may also rest on runs that weren't added for it."]}}